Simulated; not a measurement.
{"formula": "ScPd4Ga", "space_group": "C2/m", "property": "optical response and colour of a metal", "method": {"name": "r²SCAN", "program": "dft", "known_error": "In our tests on 21 metals, its reflectance near 633 nm missed the measured one by 4 percentage points in the median, but by 19 to 28 in copper, TiN and AuAl₂, and in an earlier test by 38 in VN."}, "notes": ["The spectrum is that of independent particles, without local fields or spin–orbit coupling. The free electrons' damping isn't calculated, but taken as 0.1 eV. The transitions between bands are smeared by 0.1 eV, and their lifetimes, which would smooth peaks and dips, are left out.", "A reflectance is a flat surface's at normal incidence, and the colour is that of its mirror reflection in daylight. They and ε are means over polarisations. The film is free-standing and has that mean ε, and the sunlight is AM1.5G. The sphere is far smaller than the wavelength, and a value for a range is a mean over photon energy.", "The lowest plasmon is taken as the first energy at which ε₁ rises through zero with an ε₂ under 2, or under 5 if that zero is sharp."], "values": {"unscreened_plasma_energy_of_free_electrons_eV": 4.83, "least_unscreened_plasma_energy_over_polarisations_eV": 4.62, "polarisation_of_plasmon_and_onset": "in the direction in which the crystal conducts best", "lowest_plasmon_eV": null, "interband_onset_eV": null, "reflectance_percent": {"450 nm": 48, "550 nm": 52, "633 nm": 54, "650 nm": 53}, "permittivity_at_633_nm": {"ε1": -0.94, "ε2": 19}, "interband_ε2": {"0.5 eV": 28, "0.75 eV": 44, "1 eV": 36, "1.25 eV": 28, "1.5 eV": 21, "2 eV": 18, "3 eV": 13, "5 eV": 8.3}, "plasmonic_quality_−ε1/ε2_at_633_nm": 0.05, "colour_CIELAB": {"L*": 77, "a*": 0, "b*": 4, "C*": 4}, "sunlight_absorbed_by_an_opaque_piece_percent": 42, "daylight_through_a_10_nm_film_percent": 26, "width_of_hyperbolic_range_eV": 0.0, "absorption_of_a_small_sphere_in_water_um2_per_um3": {"400 to 700 nm": 17, "700 to 1350 nm": 5.8}, "mean_interband_ε2_from_800_to_2500_nm": 33}, "structure": {"cell": {"a": 9.594, "b": 3.486, "c": 5.865, "beta": 108.6}, "sites": [["Sc", "2a", 0, 0, 0], ["Pd", "4i", 0.3368, 0, 0.1804], ["Pd", "4i", 0.3487, 0, 0.6617], ["Ga", "2c", 0, 0, 0.5]], "relaxed_in": "r²SCAN", "starting_structure": "a calculated one from the Alexandria database"}, "ground_state": {"method": "r²SCAN", "program": "dft", "energy_above_hull_meV_per_atom": 78, "magnetic_order": "none"}, "notes_on_the_results": {"notes": ["The free electrons' plasma energy is 4.83 eV (5.2 at 17° from a, 4.7 at 35° from c and 4.6 along b). The plasmon is given for light polarised in the direction in which the crystal conducts best. That polarisation's ε₁ first rises through zero at 1.73 eV, but with an ε₂ of 15 that is too damped to count as a plasmon. That polarisation has no plasmon up to 24 eV.", "Up to 8 eV, the mean ε₂ of the transitions between bands has a local peak of 44 at 0.8 eV. For light polarised in the direction in which the crystal conducts best, the ε₂ of the transitions between bands is already over 1 at 0.3 eV, the lowest energy that is looked at, so no onset is given.", "At 633 nm, by axis, ε is −4.4 + 21i nearly perpendicular to the ab plane, 0.14 + 21i along b and 1.4 + 16i at 9° from a. Depending on the polarisation, the reflectance runs from 48 to 59%, a contrast of 11 points.", "The absorption of a small sphere of it in water has no strong, clear peak between 0.5 and 5 eV, but rises to 64 μm² per μm³ by 5 eV. The sphere's plasmon needs ε₁ near −3.5 and a small ε₂.", "From 1.72 eV to 4.21 eV, ε₁ is negative for one polarisation and positive for another, and that is the widest of several such stretches. But to count as hyperbolic it has to be larger in size than ε₂ in both, and no such range is 0.05 eV wide. Within that stretch it comes nearest at 2.68 eV, where ε is −3.2 + 11i perpendicular to the ab plane and 2.9 + 14i along a."]}, "run_times": {"this_property": ["r²SCAN single point with independent-particle optics (6 atoms, 800 k-points, 103 bands, k·p interpolation between the k-points): 2.2 min on 4 vCPUs (AMD EPYC)."]}}